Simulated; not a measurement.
{"formula": "SrIrF6", "space_group": "R-3", "property": "infrared spectrum", "method": {"name": "r²SCAN, from the harmonic vibrations at Γ and the Born charges, with those charges from Berry phases, and with the electronic permittivity in HSE06", "program": "dft", "known_error": "In our tests of r²SCAN on 200 measured infrared and Raman lines of 41 crystals, half of the frequencies were within 1.6% and nine in ten within 7%, soft ones worst, but no intensity was compared with a measurement; none of those tests was on a magnet."}, "notes": ["In our tests HSE06's electronic permittivity was 5% below the measured one in MnO, and 7 to 25% below PBEsol+U's in four oxides.", "By symmetry, the optical modes are 3Ag + 3Eg, seen in Raman spectra alone; and 4Au + 4Eu, seen in infrared spectra alone.", "Only a few kinds of bond are examined in naming a mode's motion, so it may also stretch others.", "The lines are at their harmonic, transverse frequencies. Stability away from Γ wasn't calculated. Intensities are areas, averaged over directions and for a mole of the formula as it's written. A relative one has the largest as 100, and is null where symmetry forbids the line. Brackets give the direction of the field that is absorbed. Only the main shares of the kinetic energy are given.", "The values leave out spin–orbit coupling.", "The remaining notes are on the crystal's structure and ground state.", "With spin–orbit coupling a gap in r²SCAN is usually too narrow, so it needn't be nearer the real one than the gap without.", "The magnetic orders were compared without spin–orbit coupling, which is strong on Ir, and can change which is lowest.", "r²SCAN can choose the wrong magnetic order, or give one to a crystal that really has none."], "caution": "The crystal's structure or ground state is in some doubt; see the notes after the results.", "structure": {"cell": {"a": 5.365, "c": 15.367}, "sites": [["Sr", "3a", 0, 0, 0], ["Ir", "3b", 0, 0, 0.5], ["F", "18f", 0.0526, 0.3659, 0.2417]], "relaxed_in": "r²SCAN", "starting_structure": "a calculated one, made by putting other elements into a structure from the Materials Project or the Crystallography Open Database and relaxing it with the learned potential PET-OMat"}, "values": {"infrared_active_lines": 8, "strongest_line_cm-1": 542, "its_intensity_km_per_mol": 931, "total_intensity_km_per_mol": 1849, "highest_polar_longitudinal_frequency_cm-1": 635, "lines": [{"frequency_cm-1": 93, "symmetry": "Eg", "relative_intensity": null, "raman_active": true, "kinetic_energy": "F 100%", "motion": "turns IrF₆ groups"}, {"frequency_cm-1": 123, "symmetry": "Eu (⊥ c)", "relative_intensity": 15, "raman_active": false, "kinetic_energy": "Sr 65%, F 23%"}, {"frequency_cm-1": 133, "symmetry": "Au (∥ c)", "relative_intensity": 9, "raman_active": false, "kinetic_energy": "Sr 67%, F 23%"}, {"frequency_cm-1": 157, "symmetry": "Ag", "relative_intensity": null, "raman_active": true, "kinetic_energy": "F 100%", "motion": "turns IrF₆ groups"}, {"frequency_cm-1": 193, "symmetry": "Eu (⊥ c)", "relative_intensity": 0, "raman_active": false, "kinetic_energy": "F 82%", "motion": "bends IrF₆ groups"}, {"frequency_cm-1": 206, "symmetry": "Eg", "relative_intensity": null, "raman_active": true, "kinetic_energy": "F 100%", "motion": "bends IrF₆ groups"}, {"frequency_cm-1": 218, "symmetry": "Ag", "relative_intensity": null, "raman_active": true, "kinetic_energy": "F 100%", "motion": "bends IrF₆ groups"}, {"frequency_cm-1": 238, "symmetry": "Au (∥ c)", "relative_intensity": 2, "raman_active": false, "kinetic_energy": "F 76%, Ir 22%", "motion": "bends IrF₆ groups"}, {"frequency_cm-1": 281, "symmetry": "Au (∥ c)", "relative_intensity": 7, "raman_active": false, "kinetic_energy": "F 90%", "motion": "bends IrF₆ groups"}, {"frequency_cm-1": 293, "symmetry": "Eu (⊥ c)", "relative_intensity": 10, "raman_active": false, "kinetic_energy": "F 84%", "motion": "bends IrF₆ groups"}, {"frequency_cm-1": 372, "symmetry": "Eg", "relative_intensity": null, "raman_active": true, "kinetic_energy": "F 100%", "motion": "stretches Ir–F antisymmetrically"}, {"frequency_cm-1": 542, "symmetry": "Eu (⊥ c)", "relative_intensity": 100, "raman_active": false, "kinetic_energy": "F 82%, Ir 18%", "motion": "stretches Ir–F antisymmetrically"}, {"frequency_cm-1": 554, "symmetry": "Au (∥ c)", "relative_intensity": 55, "raman_active": false, "kinetic_energy": "F 81%, Ir 19%", "motion": "stretches Ir–F antisymmetrically"}, {"frequency_cm-1": 622, "symmetry": "Ag", "relative_intensity": null, "raman_active": true, "kinetic_energy": "F 100%", "motion": "stretches Ir–F symmetrically"}]}, "ground_state": {"method": "r²SCAN", "program": "dft", "energy_above_hull_meV_per_atom": 34, "magnetic_order": "ferromagnetic", "kind_of_order_is_decided_in_this_method": false}, "notes_on_the_results": {"notes": ["The Born charges, as means over directions and each element's atoms, are 2.67 for Sr, 3.42 for Ir and −1.01 for F. A line's dipole needn't follow from the mean Born charges, since their principal values run from −2.03 to −0.48 for F.", "The remaining notes are on the crystal's structure and ground state.", "The crystal lies 34 meV per atom above another structure of this formula, one built by analogy with a form of BaIrF₆, in space group P-1.", "The magnetic order is undecided, since the lowest states are too close to rank with confidence.", "The gap depends on the order: in r²SCAN and on the same k-points, another state, with opposed spins and no net moment, has a gap that is 0.09 eV wider.", "Without a U, the gap in r²SCAN of a compound with moments on an open d shell can be several times too narrow.", "Spin–orbit coupling takes the ground state's largest spin moment from 0.52 to 0.33 μB."]}, "run_times": {"this_property": ["r²SCAN finite-difference Γ-point phonons with their ground state (8 atoms, 7×7×7 k-mesh, spin-polarised): 3.0 min on 16 vCPUs (Intel Xeon).", "r²SCAN single point with Berry-phase polarisation (8 atoms, 7×7×7 k-mesh, spin-polarised): 12 s on 4 vCPUs (Intel Xeon).", "r²SCAN single point with Berry-phase polarisation, 8 runs (8 atoms, 7×7×7 k-mesh, spin-polarised): 11 to 43 s each on 16 vCPUs, summing to 3.2 min.", "HSE06 single point (8 atoms, 4×4×4 k-mesh, spin-polarised): 45 s on 16 vCPUs (Intel Xeon).", "HSE06 DFPT permittivity and Born charges with their ground state (8 atoms, 4×4×4 k-mesh, further k-points of its own for the field's response, spin-polarised): 2.5 min on 32 vCPUs (Intel Xeon).", "Together these used 3.2 vCPU-hours."]}}